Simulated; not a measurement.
{"formula": "Ge", "crystal": "Ge", "space_group": "Fd-3m", "property": "how much a point defect lowers the lattice thermal conductivity", "of": {"defect": "B between the atoms", "charge": -1, "unpaired_electrons": 0, "masses_amu": {"B": 10.8}, "1e20_per_cm3_as_percent_of_the_atoms": 0.23}, "series": ["Defects between the atoms in Ge, at a charge of −1, as scatterers of heat", "B between the atoms in Ge, at each charge, as a scatterer of heat", "B between the atoms in different crystals, at a charge of −1, as a scatterer of heat"], "method": {"programs": "VASP 6.6.1 for the forces, phono3py 4.13 for three-phonon scattering and the Boltzmann equation, FourPhonon 1.3 for four-phonon scattering, and our own scripts for the sum over the three lowest branches, isotope scattering (by Tamura's formula), relaxations, force constants and T-matrix", "steps": ["The defect's spin and starting structure were taken from a separate search of ours in VASP, among several structures. By that search's energies in r²SCAN, set against HSE06's band edges, this is its stable charge for Fermi levels from 0.49 to 0.76 eV above the valence-band top, in a gap of 0.76 eV.", "It was relaxed in r²SCAN in supercells of 64 and 216 sites, and from r²SCAN's structure in HSE06 and in PBEsol in 64, each at that method's own lattice constants, in a uniform background charge. Since one k-point can distort a defect in the small supercell, r²SCAN relaxed it there with 4 symmetric ones, and the force that one alone then leaves was taken out of the other two methods' relaxations. Its distances and stretching constants are given for the large supercell in r²SCAN, and for the small one in the other two.", "In each of those, force constants were calculated for the guest and its first neighbours, and for any far-moved or spin-bearing atoms and their neighbours, by moves of ±0.02 Å, with symmetry used for equivalent atoms. In r²SCAN's small supercell that was done for the nearest 21 atoms, out to about the second neighbours, and every method takes the outer ones' part from there. HSE06 and PBEsol take the change from the small supercell to the large one from r²SCAN. Further out, to about 11 Å, the change in the force constants comes from the defect's strain and the pure crystal's third-order constants.", "Each phonon's rate of scattering is the T-matrix's, which holds to all orders for one defect in an endless crystal (after Mingo and others, 2010). It's averaged over the defect's orientations, multiplied by the concentration, and added to the phonon's other rates. A rate that is given for a frequency is a weighted mean over the phonons within about 12% of it, each scaled to it as the fourth power (or within about 20% and as the square, for the pure crystal's). So near a sharp resonance it can be far from the rate at that very frequency. Mass and bonds interfere, so their separate parts don't add up to the whole. A resonance here is a frequency at which one scattering channel's phase shift rises through an odd multiple of π/2, where that channel scatters as strongly as it can. It may be sharp or very broad, and is counted only if the shift goes on by at least 0.1π before it falls back. The shifts are found with the crystal's spectrum smoothed over about 0.2% of its highest frequency, so a resonance that needs a sharper feature of that spectrum, such as a flat band's edge, isn't counted. In 200 tests on coarser grids of frequencies and wavevectors, 96% gave the same result within 3%. In the others the lowest resonance moved by up to 60%, or was found on only one grid.", "The pure crystal was relaxed in each method, at 0 K and with no thermal expansion. HSE06's was relaxed in r²SCAN with the hybrid's change in the forces and stress added, as found in a supercell of 64 atoms.", "Its harmonic force constants come from moving each atom by ±0.02 Å, in r²SCAN in a supercell of 216 atoms. HSE06's and PBEsol's are those, plus the method's own difference from r²SCAN in 64 atoms. Each supercell has one k-point, away from Γ, and a cutoff of 420 eV. The host's Ge has its d shell in the PAW core.", "Its third- and fourth-order constants were fitted to the forces in small, randomly shaken supercells, in r²SCAN and in PBEsol. HSE06 has no fit of its own. It takes r²SCAN's, with the third order multiplied by 1.01, the ratio of the two methods' cubic forces in one shaken supercell.", "The conductivity is the lattice's alone, with three-phonon, four-phonon and natural isotope scattering, and is a mean over directions unless one is named. Relaxation times were summed over a mesh of 29,791 wavevectors, except in the three lowest branches, which our own script summed over 6,000 distinct ones that crowd towards Γ. There the three- and four-phonon rates are interpolated, with the three-phonon ones near Γ calculated on meshes two and four times as fine. For longer waves than were calculated, both are taken to fall as the square of the frequency. What the full solution of the Boltzmann equation adds to the relaxation times' result was taken from a mesh of 9,261 wavevectors, and the tunnelling between branches was added."], "known_error": "This method missed our pass mark against measurements at 300 K. For 11 impurities that give few free carriers, r²SCAN's added thermal resistivity is typically off by a factor of 1.6, either way, where the mark was 1.5. The worst three are off by 2.5 to 3, and the conductivity itself typically by 22%. Of 21 pairs of their samples that differ clearly, 15 are in the right order. A twelfth impurity gave no result. No interstitial is in that check. It's much worse for dopants that give free carriers. For five in Si, 3C-SiC and GaN, the measured added resistivity is typically four times r²SCAN's, and can be far more, probably because the carriers' own scattering is left out. So these values aren't those of a crystal with that many free carriers. The change in the force constants is cut off beyond the nearest atoms, in every method alike. Against r²SCAN's own forces for a frozen sound wave, on ten dopants, that put the bonds' part of the scattering off by about 10% in the middle of the acoustic band, and by a typical factor of 1.5 (2.7 at worst) at the lowest frequencies tested, either way. Against published calculations of 12 defects, r²SCAN's added resistivity is within 40% for nine. For three shallow dopants it's about two to four times smaller than theirs, which we haven't explained."}, "results": {"r²SCAN": {"mean_conductivity_at_300_K_without_free_carriers_W_per_m_K": {"pure": 57.9, "1e17 per cm³": 57.8, "1e18 per cm³": 56.5, "1e19 per cm³": 48.1, "1e20 per cm³": 26.1, "1e21 per cm³": 8.3}, "defects_per_cm3_that_lower_it_by": {"a tenth": 4.9e+18, "half": 7.6e+19}, "with_1e20_defects_per_cm3": {"fall_at_300_K_percent": 55, "added_thermal_resistivity_at_300_K_m_K_per_kW": 21, "conductivity_at_300_K_with_part_of_the_scattering_W_per_m_K": {"the change of the bonds alone, as if the guest had no mass": 26.1}, "other_conductivities_W_per_m_K": {"at 200 K": {"pure": 90.7, "with_defects": 34.1}, "at 400 K": {"pure": 42.4, "with_defects": 21.5}, "at 600 K": {"pure": 27.0, "with_defects": 16.0}, "with boundaries that limit free paths to 20 nm, at 300 K": {"pure": 8.64, "with_defects": 5.97}, "with boundaries that limit free paths to 100 nm, at 300 K": {"pure": 19.9, "with_defects": 10.3}, "with boundaries that limit free paths to 1000 nm, at 300 K": {"pure": 37.5, "with_defects": 15.6}}, "below_which_half_of_the_heat_is_carried_by_relaxation_times_at_300_K": {"frequency_THz": {"pure": 1.7}, "free_path_nm": {"pure": 270}}, "mean_scattering_rates_of_phonons_at_300_K_per_ns": {"0.5 THz": {"by_the_defects": 0.17, "by_their_bonds_alone": 0.17, "in_the_pure_crystal": 0.72}, "1 THz": {"by_the_defects": 4.4, "by_their_bonds_alone": 4.3, "in_the_pure_crystal": 3.2}, "1.5 THz": {"by_the_defects": 77, "by_their_bonds_alone": 75, "in_the_pure_crystal": 8.7}, "2 THz": {"by_the_defects": 110, "by_their_bonds_alone": 110, "in_the_pure_crystal": 21}, "3 THz": {"by_the_defects": 83, "by_their_bonds_alone": 84, "in_the_pure_crystal": 58}, "4 THz": {"by_the_defects": 75, "by_their_bonds_alone": 77, "in_the_pure_crystal": 55}}}, "lowest_resonance": {"frequency_THz": 1.6}, "the_guest's_neighbours": [{"to": "1 Ge", "distance_Å": 2.01, "stretching_constant_eV_per_Å2": 11.1}, {"to": "1 Ge", "distance_Å": 2.06, "stretching_constant_eV_per_Å2": 8.7}, {"to": "2 Ge", "distance_Å": 2.15, "stretching_constant_eV_per_Å2": 4.8}], "principal_stiffnesses_against_moving_that_atom_alone_eV_per_Å2": {"B": [7.6, 7.9, 20.5]}}, "HSE06": {"mean_conductivity_at_300_K_without_free_carriers_W_per_m_K": {"pure": 63.6, "1e17 per cm³": 63.5, "1e18 per cm³": 62.1, "1e19 per cm³": 53.0, "1e20 per cm³": 28.9, "1e21 per cm³": 9.23}, "defects_per_cm3_that_lower_it_by": {"a tenth": 5.1e+18, "half": 7.8e+19}, "with_1e20_defects_per_cm3": {"fall_at_300_K_percent": 55, "added_thermal_resistivity_at_300_K_m_K_per_kW": 19, "conductivity_at_300_K_with_part_of_the_scattering_W_per_m_K": {"the change of the bonds alone, as if the guest had no mass": 28.8}, "other_conductivities_W_per_m_K": {"at 200 K": {"pure": 99.6, "with_defects": 37.9}, "at 400 K": {"pure": 46.5, "with_defects": 23.7}, "at 600 K": {"pure": 29.7, "with_defects": 17.7}, "with boundaries that limit free paths to 20 nm, at 300 K": {"pure": 8.86, "with_defects": 6.16}, "with boundaries that limit free paths to 100 nm, at 300 K": {"pure": 20.7, "with_defects": 10.8}, "with boundaries that limit free paths to 1000 nm, at 300 K": {"pure": 39.8, "with_defects": 16.6}}, "below_which_half_of_the_heat_is_carried_by_relaxation_times_at_300_K": {"frequency_THz": {"pure": 1.7}, "free_path_nm": {"pure": 320}}, "mean_scattering_rates_of_phonons_at_300_K_per_ns": {"0.5 THz": {"by_the_defects": 0.14, "by_their_bonds_alone": 0.14, "in_the_pure_crystal": 0.64}, "1 THz": {"by_the_defects": 3.6, "by_their_bonds_alone": 3.5, "in_the_pure_crystal": 2.8}, "1.5 THz": {"by_the_defects": 64, "by_their_bonds_alone": 62, "in_the_pure_crystal": 8.0}, "2 THz": {"by_the_defects": 110, "by_their_bonds_alone": 110, "in_the_pure_crystal": 18}, "3 THz": {"by_the_defects": 81, "by_their_bonds_alone": 82, "in_the_pure_crystal": 58}, "4 THz": {"by_the_defects": 70, "by_their_bonds_alone": 72, "in_the_pure_crystal": 53}}}, "lowest_resonance": {"frequency_THz": 1.7}, "the_guest's_neighbours": [{"to": "1 Ge", "distance_Å": 2.01, "stretching_constant_eV_per_Å2": 11.4}, {"to": "1 Ge", "distance_Å": 2.06, "stretching_constant_eV_per_Å2": 9.0}, {"to": "2 Ge", "distance_Å": 2.15, "stretching_constant_eV_per_Å2": 4.9}], "principal_stiffnesses_against_moving_that_atom_alone_eV_per_Å2": {"B": [8.0, 8.4, 21.0]}}, "PBEsol": {"mean_conductivity_at_300_K_without_free_carriers_W_per_m_K": {"pure": 48.4, "1e17 per cm³": 48.3, "1e18 per cm³": 47.4, "1e19 per cm³": 41.1, "1e20 per cm³": 23.9, "1e21 per cm³": 8.34}, "defects_per_cm3_that_lower_it_by": {"a tenth": 5.8e+18, "half": 9.6e+19}, "with_1e20_defects_per_cm3": {"fall_at_300_K_percent": 51, "added_thermal_resistivity_at_300_K_m_K_per_kW": 21, "conductivity_at_300_K_with_part_of_the_scattering_W_per_m_K": {"the change of the bonds alone, as if the guest had no mass": 23.8}, "other_conductivities_W_per_m_K": {"at 200 K": {"pure": 77.1, "with_defects": 32.1}, "at 400 K": {"pure": 35.0, "with_defects": 19.3}, "at 600 K": {"pure": 21.8, "with_defects": 13.8}, "with boundaries that limit free paths to 20 nm, at 300 K": {"pure": 7.3, "with_defects": 5.14}, "with boundaries that limit free paths to 100 nm, at 300 K": {"pure": 16.0, "with_defects": 8.67}, "with boundaries that limit free paths to 1000 nm, at 300 K": {"pure": 30.3, "with_defects": 13.5}}, "below_which_half_of_the_heat_is_carried_by_relaxation_times_at_300_K": {"frequency_THz": {"pure": 1.4}, "free_path_nm": {"pure": 370}}, "mean_scattering_rates_of_phonons_at_300_K_per_ns": {"0.5 THz": {"by_the_defects": 0.17, "by_their_bonds_alone": 0.17, "in_the_pure_crystal": 0.77}, "1 THz": {"by_the_defects": 4.8, "by_their_bonds_alone": 4.8, "in_the_pure_crystal": 3.5}, "1.5 THz": {"by_the_defects": 120, "by_their_bonds_alone": 120, "in_the_pure_crystal": 12}, "2 THz": {"by_the_defects": 89, "by_their_bonds_alone": 88, "in_the_pure_crystal": 34}, "3 THz": {"by_the_defects": 83, "by_their_bonds_alone": 84, "in_the_pure_crystal": 80}, "4 THz": {"by_the_defects": 55, "by_their_bonds_alone": 67, "in_the_pure_crystal": 99}}}, "lowest_resonance": {"frequency_THz": 1.5}, "the_guest's_neighbours": [{"to": "1 Ge", "distance_Å": 2.06, "stretching_constant_eV_per_Å2": 8.8}, {"to": "1 Ge", "distance_Å": 2.06, "stretching_constant_eV_per_Å2": 7.6}, {"to": "2 Ge", "distance_Å": 2.15, "stretching_constant_eV_per_Å2": 4.9}], "principal_stiffnesses_against_moving_that_atom_alone_eV_per_Å2": {"B": [5.9, 8.3, 17.4]}}}, "agreement": "At 300 K, 1e20 of these defects per cm³ lower the mean conductivity by 55% in r²SCAN, 55% in HSE06 and 51% in PBEsol. So the methods agree closely on the added resistivity, whose largest value is 1.12 times the smallest. The lowest resonance is at 1.6 THz in r²SCAN, 1.7 THz in HSE06 and 1.5 THz in PBEsol.", "structure": {"host": {"cell_in_Å": {"r²SCAN": {"a": 5.68}, "HSE06": {"a": 5.675}, "PBEsol": {"a": 5.701}}, "sites_in_r²SCAN": [["Ge", "8a", 0.125, 0.125, 0.125]], "origin_choice": 2, "starting_structure": "a measured one from the Crystallography Open Database"}, "the_guest's_place_in_r²SCAN_as_fractions_of_the_cell": [0.553, 0.696, 0.06], "nearby_atoms_in_r²SCAN_in_Å_from_the_guest_with_x_along_a_and_y_in_the_plane_of_a_and_b": [["B", 0.0, 0.0, 0.0], ["Ge", 1.42, -1.42, -0.1], ["Ge", -0.94, 0.94, 1.58], ["Ge", 1.51, 1.13, -1.04], ["Ge", -1.13, -1.51, -1.04], ["Ge", -2.45, 2.45, 0.38], ["Ge", 0.33, 2.56, -2.58], ["Ge", -2.55, -0.33, -2.58], ["Ge", 2.14, -2.14, 2.07], ["Ge", 3.12, -0.39, -2.31], ["Ge", 0.4, -3.12, -2.31], ["Ge", 0.39, 2.37, 3.13], ["Ge", -2.37, -0.39, 3.13], ["Ge", 3.14, 2.4, 0.35], ["Ge", -2.4, -3.14, 0.36], ["Ge", -1.06, 3.89, -1.06], ["Ge", -3.89, 1.06, -1.06], ["Ge", -1.06, 1.06, -3.95]]}, "notes": {"on all the methods": ["These values are for this defect alone, spread at random, with no clusters or precipitates. The higher concentrations may be far more than the crystal can dissolve.", "A charged defect comes with free carriers or with other defects that balance its charge, and their own scattering is left out, as is any heat that carriers conduct. For a shallow dopant, the free carriers can scatter more than the dopant does.", "Spin–orbit coupling is left out.", "In r²SCAN, the added resistivity at 1e20 per cm³ changes by 2.4% without the finest mesh of wavevectors, by relaxation times, and by 2.3% if the second neighbours' own force constants come from the strain alone.", "The pure crystal's band gap closes, or nearly so, at Γ in PBEsol. The supercells' k-points avoid Γ, and have a gap.", "The pure crystal's own force constants and scattering rates were calculated once beforehand, in 178 core-hours, which the runs below leave out.", "VASP prints its BRMIX warning once in a charged cell's first, rough run, since that starts from neutral atoms' density. That one is harmless."], "on PBEsol": ["Its highest filled level lies only 0.37 eV below the lowest empty one of that spin. The force constants are sensitive to that gap, and phonons may also scatter by exciting the electrons, which is left out."]}, "run_times": ["r²SCAN relaxation in VASP, 2 runs (65 to 217 atoms): 753 to 1,710 s each on 32 vCPUs (AMD EPYC).", "r²SCAN relaxation in VASP (65 atoms): 130 s on 16 vCPUs (AMD EPYC).", "r²SCAN force constants in VASP, 2 runs (65 atoms): 524 to 3,177 s each on 16 vCPUs (AMD EPYC).", "the change in the force constants, and the supercell's stability, 4 runs: 1 to 3 s each on 4 vCPUs (AMD EPYC, Intel Xeon).", "r²SCAN force constants in VASP, 8 runs (217 atoms): 1,197 to 2,180 s each on 32 vCPUs (AMD EPYC, Intel Xeon).", "the T-matrix, and the Boltzmann equation in phono3py, 3 runs: 290 to 436 s each on 16 vCPUs (AMD EPYC, Intel Xeon).", "the scattering's phase shifts, for any resonances, 3 runs: 91 to 99 s each on 16 vCPUs (AMD EPYC).", "HSE06 relaxation in VASP (65 atoms): 721 s on 16 vCPUs (Intel Xeon).", "HSE06 force constants in VASP, 2 runs (65 atoms): 1,653 to 2,497 s each on 16 vCPUs (Intel Xeon).", "PBEsol relaxation in VASP (65 atoms): 142 s on 16 vCPUs (AMD EPYC).", "PBEsol force constants in VASP (65 atoms): 487 s on 16 vCPUs (Intel Xeon)."]}